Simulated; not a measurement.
{"formula": "CaB3O3(OH)5·4H2O", "space_group": "P2_1/c", "property": "relaxed structure and ground state", "method": {"name": "PBE0", "program": "dft", "in_general": "The crystal is relaxed with density functional theory in a plane-wave PAW code, using PBE0, a hybrid functional with a quarter of exact exchange, with spin. DFT starts from a learned potential's guess (PET-MAD or PET-OMat) where that lies near the starting structure, and from the starting structure too where the guess goes far. A few collinear magnetic orders are tried wherever a moment survives, and the relaxation keeps the starting symmetry unless such an order lowers it. All this is at 0 K, for perfectly ordered crystals, without zero-point energy, spin–orbit coupling, a Hubbard U or long-range dispersion forces. Here r²SCAN relaxes each crystal first and searches its magnetic orders. PBE0 then relaxes it again on a coarser k-mesh, and its energy is corrected to the usual mesh by the change that r²SCAN shows between the two. In HSE06, where we tested it, that leaves an error of about 2 meV per atom in an insulator, and up to 20 in a metal. Where both functionals give a crystal no moments and a gap of over 0.15 eV, and r²SCAN shows that the coarser mesh displaces its structure, that is corrected in the same way."}, "values": {"volume_Å3_per_atom": 8.58, "density_g_per_cm3": 1.85, "formation_energy_eV_per_atom": -1.617, "band_gap_eV": 7.59, "least_direct_gap_eV": 7.59, "magnetic_order": "none"}, "structure": {"cell": {"a": 8.401, "b": 12.188, "c": 10.641, "beta": 113.99}, "sites": [["Ca", "4e", 0.1568, 0.1308, 0.0351], ["H", "4e", 0.0135, 0.7034, 0.7788], ["H", "4e", 0.1824, 0.7419, 0.0133], ["H", "4e", 0.2185, -0.0316, 0.448], ["H", "4e", 0.1792, 0.1217, 0.5963], ["H", "4e", 0.3, 0.0869, 0.3242], ["H", "4e", 0.3271, 0.5984, 0.6358], ["H", "4e", 0.3309, 0.6104, 0.8276], ["H", "4e", 0.3608, 0.1651, 0.6089], ["H", "4e", 0.3929, 0.1013, 0.8962], ["H", "4e", 0.3484, 0.7336, 0.8038], ["H", "4e", 0.3547, 0.2106, 0.3378], ["H", "4e", 0.4233, 0.6173, 0.1671], ["H", "4e", 0.4847, 0.6477, 0.4673], ["B", "4e", 0.0148, 0.5362, 0.7568], ["B", "4e", 0.1736, 0.6031, 0.4272], ["B", "4e", 0.2206, 0.5693, 0.213], ["O", "4e", -0.0164, 0.6494, 0.7063], ["O", "4e", 0.0241, 0.5315, 0.3644], ["O", "4e", 0.0968, 0.0092, 0.6705], ["O", "4e", 0.1012, 0.7078, 0.4493], ["O", "4e", 0.1991, 0.5203, 0.8527], ["O", "4e", 0.2361, 0.1802, 0.5681], ["O", "4e", 0.2682, 0.6223, 0.3361], ["O", "4e", 0.3011, 0.5938, 0.126], ["O", "4e", 0.2939, 0.5519, 0.5549], ["O", "4e", 0.3532, 0.1441, 0.287], ["O", "4e", 0.3998, 0.1592, 0.9594], ["O", "4e", 0.402, 0.6636, 0.8021]], "relaxed_in": "PBE0", "starting_structure": "one from the Crystallography Open Database (Clark, Acta Crystallographica, 1959, doi:10.1107/S0365110X59000457), to which we added H by geometry", "before_relaxation": {"space_group": "P2_1/c", "cell": {"a": 8.405, "b": 12.06, "c": 10.63, "beta": 114}, "sites": [["Ca", "4e", 0.16, 0.129, 0.022], ["H", "4e", 0.0565, 0.7186, 0.7778], ["H", "4e", 0.154, 0.7328, 0.0218], ["H", "4e", 0.2016, 0.0012, 0.4505], ["H", "4e", 0.2063, 0.1214, 0.6147], ["H", "4e", 0.2621, 0.113, 0.2819], ["H", "4e", 0.3215, 0.5918, 0.6401], ["H", "4e", 0.3351, 0.6268, 0.8426], ["H", "4e", 0.3404, 0.1774, 0.5594], ["H", "4e", 0.3449, 0.0835, 0.882], ["H", "4e", 0.3817, 0.7485, 0.8033], ["H", "4e", 0.3879, 0.2204, 0.3163], ["H", "4e", 0.4121, 0.5927, 0.134], ["H", "4e", 0.4874, 0.6446, 0.5036], ["B", "4e", 0.024, 0.533, 0.768], ["B", "4e", 0.165, 0.608, 0.427], ["B", "4e", 0.211, 0.578, 0.206], ["O", "4e", 0.01, 0.652, 0.72], ["O", "4e", 0.018, 0.532, 0.361], ["O", "4e", 0.081, 0.01, 0.664], ["O", "4e", 0.088, 0.708, 0.457], ["O", "4e", 0.213, 0.514, 0.863], ["O", "4e", 0.216, 0.166, 0.54], ["O", "4e", 0.248, 0.631, 0.326], ["O", "4e", 0.29, 0.601, 0.123], ["O", "4e", 0.296, 0.56, 0.548], ["O", "4e", 0.356, 0.15, 0.264], ["O", "4e", 0.385, 0.149, 0.943], ["O", "4e", 0.414, 0.669, 0.812]]}}, "notes_on_the_results": {"notes": ["Relaxed CaB₃O₃(OH)₅·4H₂O: space group P2_1/c, 116 atoms in the primitive cell, 8.58 Å³ per atom, 1.85 g/cm³", "Neighbours: Ca has 8 O at 2.36 to 2.61 Å. H1, H3, H4, H6, H8, H10, H11, H12 and H13 have 1 O at 0.97 to 0.98 Å, and face 1 O at 1.77 to 1.98 Å (O–H···O 160 to 178°). H2 has 1 O at 0.96 Å, and faces 1 O at 2.17 Å (O–H···O 163°). H5 and H7 have 1 O at 0.99 Å, and face 1 O at 1.65 to 1.66 Å (O–H···O 167 to 174°). H9 has 1 O at 0.96 Å, and faces 1 O at 2.89 Å (O–H···O 131°, beyond van der Waals contact). B1 and B2 have 4 O at 1.45 to 1.50 Å. B3 has 3 O (1 at 1.35, 1 at 1.37 and 1 at 1.38 Å). O1, O4 and O9 have 1 H at 0.96 to 0.97 Å, 1 B at 1.46 to 1.47 Å and 1 Ca at 2.36 to 2.48 Å. O2 has 2 B at 1.45 Å (126° apart) and 2 Ca at 2.50 and 2.61 Å. O3 and O7 have 2 B at 1.35 to 1.50 Å (121 to 123° apart). O5 and O8 have 1 H at 0.97 to 0.98 Å and 1 B at 1.38 to 1.48 Å. O6, O10 and O11 have 2 H at 0.96 to 0.99 Å (102 to 107° apart) and 1 Ca at 2.38 to 2.52 Å. O12 has 2 H at 0.97 and 0.99 Å (104° apart).", "The strongest bonds, judged by their lengths, form separate Ca₂H₂₂B₆O₂₂ and H₂O groups, and the shortest contact between those is H–O at 1.66 Å. Between atoms other than H it is O–O at 2.64 Å.", "DFT ends in this structure from the starting structure. From a learned potential's guess it ends instead in another form, with space group P2_1/c and 8.52 Å³ per atom, which is 3 meV per atom lower.", "Written out, that form is {\"group\": \"P2_1/c\", \"cell\": {\"a\": 8.313, \"b\": 12.205, \"c\": 10.625, \"beta\": 113.57}, \"sites\": [[\"Ca\", \"4e\", 0.1671, 0.127, 0.0361], [\"H\", \"4e\", 0.0206, 0.7058, 0.7752], [\"H\", \"4e\", 0.1676, 0.7394, 0.0076], [\"H\", \"4e\", 0.2173, -0.0318, 0.4455], [\"H\", \"4e\", 0.1844, 0.1267, 0.5889], [\"H\", \"4e\", 0.3032, 0.0873, 0.3242], [\"H\", \"4e\", 0.3192, 0.6073, 0.6312], [\"H\", \"4e\", 0.3307, 0.6141, 0.8278], [\"H\", \"4e\", 0.3702, 0.1695, 0.6059], [\"H\", \"4e\", 0.295, 0.1195, 0.832], [\"H\", \"4e\", 0.3512, 0.739, 0.8114], [\"H\", \"4e\", 0.3586, 0.2112, 0.3326], [\"H\", \"4e\", 0.416, 0.6174, 0.1599], [\"H\", \"4e\", 0.5117, 0.6127, 0.5601], [\"B\", \"4e\", 0.0155, 0.5386, 0.7537], [\"B\", \"4e\", 0.1702, 0.6082, 0.4209], [\"B\", \"4e\", 0.2154, 0.5689, 0.2084], [\"O\", \"4e\", -0.0088, 0.6515, 0.7031], [\"O\", \"4e\", 0.027, 0.5292, 0.3682], [\"O\", \"4e\", 0.1032, 0.0174, 0.6758], [\"O\", \"4e\", 0.0888, 0.7091, 0.4438], [\"O\", \"4e\", 0.1981, 0.5187, 0.8504], [\"O\", \"4e\", 0.2441, 0.1846, 0.5619], [\"O\", \"4e\", 0.2527, 0.6295, 0.3235], [\"O\", \"4e\", 0.294, 0.5919, 0.1187], [\"O\", \"4e\", 0.3057, 0.5649, 0.5498], [\"O\", \"4e\", 0.3584, 0.1427, 0.2856], [\"O\", \"4e\", 0.3752, 0.1496, 0.9183], [\"O\", \"4e\", 0.4011, 0.6684, 0.8032]]}", "Neighbours in that form: Ca has 8 O at 2.37 to 2.59 Å. H1, H3, H4, H6, H8, H10, H11, H12 and H13 have 1 O at 0.97 to 0.98 Å, and face 1 O at 1.75 to 1.95 Å (O–H···O 162 to 179°). H2 and H9 have 1 O at 0.96 to 0.97 Å, and face 1 O at 2.17 to 2.18 Å (O–H···O 164 to 165°). H5 and H7 have 1 O at 0.99 Å, and face 1 O at 1.65 to 1.69 Å (O–H···O 166 to 173°). B1 and B2 have 4 O at 1.46 to 1.48 Å. B3 has 3 O (1 at 1.35, 1 at 1.36 and 1 at 1.38 Å). O1, O4 and O9 have 1 H at 0.96 to 0.97 Å, 1 B at 1.46 to 1.48 Å and 1 Ca at 2.37 to 2.59 Å. O2 has 2 B at 1.46 Å (126° apart) and 2 Ca at 2.52 and 2.55 Å. O3 and O7 have 2 B at 1.35 to 1.48 Å (122° apart). O5 and O8 have 1 H at 0.97 to 0.98 Å and 1 B at 1.38 to 1.47 Å. O6, O10 and O11 have 2 H at 0.97 to 0.99 Å (106 to 107° apart) and 1 Ca at 2.37 to 2.52 Å. O12 has 2 H at 0.98 and 0.99 Å (105° apart).", "In that form the strongest bonds, judged by their lengths, form separate Ca₂H₂₂B₆O₂₂ and H₂O groups, and the shortest contact between those is H–O at 1.69 Å. Between atoms other than H it is O–O at 2.67 Å.", "What follows is of the first structure, and not of that form.", "Formation energy: −1.617 eV per atom, from fcc Ca (space group Fm-3m), H₂ molecules, α-rhombohedral B (space group R-3m) and O₂ molecules.", "Magnetism: no moments.", "r²SCAN had relaxed the crystal to 8.32 Å³ per atom.", "Band gap (PBE0): 7.59 eV, direct, at Γ. The valence bands are as high at the zone-boundary point k = (0.5, 0, 0), to within 0.01 eV. On this structure r²SCAN's gap is 5.56 eV, and direct. Here k is in the reciprocal axes of the conventional cell."]}, "run_times": {"this_calculation": ["The learned potential PET-MAD, first guess at the structure, which DFT may not use (116 atoms): 77 s on 4 vCPUs (AMD EPYC).", "r²SCAN single point, 6 runs (116 atoms): from 7 s (4 k-points) to 96 s (48 k-points) on 16 vCPUs, summing to 3.5 min.", "r²SCAN relaxation, 5 runs (116 atoms): from 26 s to 51 s (both of those: 48 k-points, 2 steps) on 16 vCPUs, summing to 3.2 min.", "PBE0 relaxation, 2 runs (116 atoms, 4 k-points): 86 s (8 steps) and 2.8 min (9 steps) on 32 vCPUs.", "r²SCAN single point with band energies, 2 runs (116 atoms, 12 k-points): 28 s (bands at 30 k-points) and 10 min (bands at 56 k-points) on 16 vCPUs.", "PBE0 single point with band energies (116 atoms, 6 k-points, bands at 2 k-points): 61 s on 32 vCPUs (AMD EPYC).", "Together these used 7.5 vCPU-hours."]}}